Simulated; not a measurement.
{"formula": "Cu5Au5In2", "space_group": "C2/m", "property": "Bader charges", "method": {"name": "r²SCAN, with Bader's analysis of the density", "program": "our DFT code", "known_error": "In our tests on over 100 crystals, our DFT code's and VASP's mean charges of an element differed by 0.01 e in the median, and by about 0.3 e at most, in perchlorates, where our DFT code's match a calculation with all the electrons."}, "notes": ["Sites are numbered by element in the order of the structure's list, and are given only where an element's atoms differ by 0.05 e or more.", "A Bader charge is not an oxidation state: in a salt it's usually smaller, and in an alloy it also counts how the atoms share the space.", "Our own script averages the atoms' charges, and gives any maximum of the density on a bond between two like atoms of a non-metal or metalloid to those atoms.", "Electrons between the atoms, as in an electride, count as an atom's unless the density has a maximum there.", "The values leave out spin–orbit coupling."], "structure": {"cell": {"a": 12.577, "b": 3.612, "c": 9.418, "beta": 118.02}, "sites": [["Cu", "2a", 0, 0, 0], ["Cu", "4i", 0.1773, 0, 0.5054], ["Cu", "4i", 0.2506, 0, 0.2807], ["Au", "2d", 0, 0.5, 0.5], ["Au", "4i", 0.3364, 0, 0.974], ["Au", "4i", 0.4112, 0, 0.7371], ["In", "4i", 0.0936, 0, 0.7591]], "relaxed_in": "r²SCAN", "starting_structure": "a calculated one from the Alexandria database"}, "values": {"mean_charges_e": {"Cu": 0.21, "Au": -0.53, "In": 0.78}, "charges_of_unlike_sites_e": {"Cu1": 0.33, "Cu2": 0.2, "Cu3": 0.17, "Au1": -0.65, "Au2": -0.5, "Au3": -0.5}, "mean_basin_volumes_Å3": {"Cu": 12.0, "Au": 19.6, "In": 15.5}}, "ground_state": {"method": "r²SCAN", "program": "our DFT code", "energy_above_hull_meV_per_atom": 53, "magnetic_order": "none"}, "run_times": {"this_property": ["Our DFT code, r²SCAN single point with Bader charges (12 atoms, 480 k-points): 38 s on 16 vCPUs (Intel Xeon)."]}}